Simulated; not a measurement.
{"formula": "La4NiRh", "space_group": "P2_1/m", "property": "relaxed structure and formation energy", "method": {"name": "r²SCAN", "program": "dft", "known_error": "On alloys and other crystals with few anions or none in our tests, it missed measured formation enthalpies by 0.05 eV per atom and volumes by 1.5% on average. Its competing phases and elements may have used any of our builds. Put on one zero, their energies agreed within 0.13 meV per atom in nine of ten, but about one magnetic run in fifty ended in another state."}, "notes": ["A learned potential took the relaxation's first steps, and DFT finished it. No distortion of lower symmetry was looked for, except any that an order of spins or orbitals brings, so the crystal may be unstable against one.", "The hull is built from a list of measured and predicted phases of these elements, in the same method. Most of those were relaxed by a learned potential and then loosely by DFT, which in a few left the potential's cell as it was.", "In our tests the cohesive energies of 22 transition metals missed by 0.4 eV per atom on average, and a compound carries its elements' errors in proportion.", "The states at the Fermi level are averaged over about 0.1 eV.", "A label such as La1 counts that element's sites, in the structure's order.", "The formation energy is relative to double hcp La, ferromagnetic fcc Ni and fcc Rh.", "Our list of phases has no other structure of this formula, so none was compared."], "values": {"formation_energy_eV_per_atom": -0.38, "energy_above_hull_meV_per_atom": 38, "cohesive_energy_eV_per_atom": 4.68, "band_gap_eV": 0.0, "states_at_fermi_level_per_eV_per_atom": 1.1, "unenhanced_sommerfeld_coefficient_mJ_per_K2_per_mol_of_atoms": 2.59, "density_g_per_cm3": 6.9, "volume_Å3_per_atom": 28.75, "magnetic_order": "none", "dimensions_of_bonding": 3, "is_polar": false, "nearest_neighbours_Å": {"La–Rh": 2.73, "La–Ni": 2.8}, "neighbours": {"La1": "1 Rh at 2.74 Å, 1 Ni at 2.80 Å (Rh–La–Ni 90°) and 8 La at 3.83 to 3.93 Å [2 more Ni at 3.81 Å]", "La2": "1 Rh at 2.73 Å, 1 Ni at 2.80 Å (Rh–La–Ni 89°) and 8 La at 3.85 to 3.93 Å [2 more Rh at 3.77 Å]", "La3": "2 Ni at 2.96 Å, 2 Rh at 3.06 and 3.08 Å and 10 La at 3.54 to 3.97 Å", "Ni": "6 La (2 at 2.80 and 4 at 2.96 Å) [trigonal prism]", "Rh": "6 La at 2.73 to 3.08 Å [trigonal prism]"}, "shortest_distances_of_other_pairs_Å": {"Ni–Rh": 3.88}, "lowest_mixture_of_other_formulas": [{"formula": "La7Rh3", "space_group": "P6_3mc", "share_of_atoms": 0.556, "formation_energy_eV_per_atom": -0.572, "structure_is_from": "the Materials Project"}, {"formula": "La7Ni3", "space_group": "P6_3mc", "share_of_atoms": 0.278, "formation_energy_eV_per_atom": -0.2, "structure_is_from": "the Materials Project"}, {"formula": "LaNi", "space_group": "Cmcm", "share_of_atoms": 0.167, "formation_energy_eV_per_atom": -0.264, "structure_is_from": "the Materials Project"}], "energy_above_that_mixture_meV_per_atom": 38}, "structure": {"cell": {"a": 6.559, "b": 7.082, "c": 7.783, "beta": 107.36}, "sites": [["La", "2e", 0.049, 0.25, 0.3899], ["La", "2e", 0.0498, 0.25, 0.8853], ["La", "4f", 0.4992, 0.0002, 0.2549], ["Ni", "2e", 0.7251, 0.25, 0.5564], ["Rh", "2e", 0.7444, 0.25, 0.0598]], "relaxed_in": "r²SCAN", "before_relaxation": {"source": "a calculated one from the Alexandria database", "space_group": "P2_1/m", "cell": {"a": 6.514, "b": 7.09, "c": 7.854, "beta": 107.47}, "sites": [["La", "2e", 0.0507, 0.25, 0.3903], ["La", "2e", 0.0532, 0.25, 0.8863], ["La", "4f", 0.4986, 0.0001, 0.254], ["Ni", "2e", 0.7194, 0.25, 0.5548], ["Rh", "2e", 0.7322, 0.25, 0.0569]]}}, "notes_on_the_results": {"notes": ["The relaxed crystal is itself among the listed phases, one from Alexandria.", "No lower state came from starting with parallel or opposed spins. The relaxation ended with a net 0.33 μB in its cell of 12 atoms, which counts as only a trace, so the final run had no spin."]}, "run_times": {"relaxation_and_ground_state": ["The learned potential PET-OMat, first guess at the structure, which DFT may not use (12 atoms): 7 s on 4 vCPUs (Intel Xeon).", "r²SCAN single point, 2 runs (12 atoms): 21 s (96 k-points, light settings) and 43 s (24 k-points, spin-polarised) on 4 vCPUs (AMD EPYC).", "r²SCAN single point, 21 runs (12 atoms): from 22 s (280 k-points) to 83 s (96 k-points, spin-polarised, light settings) on 16 vCPUs (AMD EPYC), summing to 14 min.", "r²SCAN relaxation (12 atoms, 120 k-points, spin-polarised, 6 steps): 97 s on 16 vCPUs (AMD EPYC).", "r²SCAN single point with band energies (12 atoms, 150 k-points, bands at 213 k-points): 23 s on 16 vCPUs (AMD EPYC).", "Together these used 4.4 vCPU-hours."]}}